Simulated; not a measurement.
{"formula": "CeP2", "space_group": "P2_1/c", "property": "relaxed structure and formation energy", "method": {"name": "r²SCAN", "program": "dft", "known_error": "On compounds other than oxides and halides in our tests, it missed measured formation enthalpies by 0.06 eV per atom and volumes by 1.6% on average."}, "notes": ["A learned potential took the relaxation's first steps, and DFT finished it. No distortion of lower symmetry was looked for, except any that an order of spins or orbitals brings, so the crystal may be unstable against one.", "The hull is built from a list of measured and predicted phases of these elements, in the same method. Most of those were relaxed by a learned potential and then loosely by DFT, which in a few left the potential's cell as it was.", "The states at the Fermi level are averaged over about 0.1 eV.", "A label such as P1 counts that element's sites, in the structure's order.", "The formation energy is relative to fcc Ce and black P (measured enthalpies usually start from red P or else from white P, which lies higher).", "r²SCAN leaves the 4f electron of trivalent Ce at the Fermi level, which can make an insulator a metal. A partly filled 4f shell has several states in r²SCAN, and a calculation can end in one that is up to 0.1 eV per atom above the lowest.", "r²SCAN can give a metal moments that are too large, or that the real one lacks, and can choose the wrong order.", "The moment on Ce is the spin alone, without the orbital moment, which opposes the spin and is usually larger."], "caution": "Some of these results are doubtful; see the notes after them.", "structure": {"cell": {"a": 4.082, "b": 6.567, "c": 10.144, "beta": 105.96}, "sites": [["Ce", "4e", 0.0798, 0.1837, 0.3598], ["P", "4e", 0.307, 0.6223, 0.4526], ["P", "4e", 0.4672, 0.1606, 0.6648]], "relaxed_in": "r²SCAN", "before_relaxation": {"source": "a calculated one from the Materials Project", "space_group": "P2_1/c", "cell": {"a": 4.08, "b": 6.566, "c": 10.144, "beta": 105.93}, "sites": [["Ce", "4e", 0.0805, 0.1829, 0.3599], ["P", "4e", 0.3068, 0.6215, 0.4527], ["P", "4e", 0.4681, 0.1622, 0.6648]]}}, "values": {"formation_energy_eV_per_atom": -1.209, "energy_above_hull_meV_per_atom": 1, "cohesive_energy_eV_per_atom": 4.79, "band_gap_eV": 0.0, "states_at_fermi_level_per_eV_per_atom": 0.32, "unenhanced_sommerfeld_coefficient_mJ_per_K2_per_mol_of_atoms": 0.75, "density_g_per_cm3": 5.13, "volume_Å3_per_atom": 21.79, "magnetic_order": "ferromagnetic", "kind_of_order_is_decided_in_this_method": false, "net_moment_μB_per_formula_unit": 0.97, "dimensions_of_bonding": 3, "is_polar": false, "nearest_neighbours_Å": {"P–P": 2.22, "Ce–P": 2.91}, "neighbours": {"Ce": "9 P at 2.91 to 3.15 Å and 3 Ce at 3.92 Å [1 more P at 3.85 Å]", "P1": "2 P at 2.22 and 2.27 Å (110° apart) and 4 Ce at 2.98 to 3.15 Å", "P2": "1 P at 2.22 Å and 5 Ce at 2.91 to 3.14 Å"}, "lowest_mixture_of_other_formulas": [{"formula": "CeP", "space_group": "Fm-3m", "share_of_atoms": 0.5, "formation_energy_eV_per_atom": -1.767, "structure_is_from": "the Materials Project"}, {"formula": "CeP5", "space_group": "P2_1/m", "share_of_atoms": 0.5, "formation_energy_eV_per_atom": -0.652, "structure_is_from": "the Materials Project"}], "energy_above_that_mixture_meV_per_atom": 1}, "notes_on_the_results": {"notes": ["Another structure of this formula, one from the Materials Project in space group Cc, lies 2 meV per atom below the crystal, which counts as a tie, and its volume is about 2% larger.", "The relaxed crystal is itself among the listed phases, one from the Materials Project, and the Materials Project or the COD lists a sample in its space group.", "The magnetic order is undecided, since the lowest states are too close to rank with confidence."]}, "run_times": {"relaxation_and_ground_state": ["r²SCAN single point, 2 runs (12 atoms): 34 s (168 k-points, light settings) and 3.2 min (40 k-points, spin-polarised) on 4 vCPUs (AMD EPYC).", "r²SCAN single point, 21 runs (spin-polarised): from 65 s (24 atoms, 90 k-points, light settings) to 33 min (24 atoms, 192 k-points) on 16 vCPUs (AMD EPYC), summing to 1.8 h.", "r²SCAN relaxation, with its SCF unconverged (12 atoms, 160 k-points, spin-polarised): 99 s on 16 vCPUs (AMD EPYC).", "r²SCAN relaxation (12 atoms, 160 k-points, spin-polarised, 8 steps): 14 min on 16 vCPUs (AMD EPYC).", "r²SCAN single point with band energies, 3 runs (12 atoms, 384 k-points, spin-polarised): from 8.7 min (bands at 263 k-points) to 9.8 min (bands at 10 k-points) on 16 vCPUs (AMD EPYC), summing to 27 min.", "Together these used 41 vCPU-hours."]}}